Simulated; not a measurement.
{"formula": "InGe2SbTe5", "space_group": "P3m1", "property": "optical response and colour of a metal", "method": {"name": "r²SCAN+rVV10", "program": "dft", "known_error": "In our tests on 21 metals, its reflectance near 633 nm missed the measured one by 4 percentage points in the median, but by 19 to 28 in copper, TiN and AuAl₂, and in an earlier test by 38 in VN."}, "notes": ["The spectrum is that of independent particles, without local fields or spin–orbit coupling. The free electrons' damping isn't calculated, but taken as 0.1 eV. The transitions between bands are smeared by 0.1 eV, and their lifetimes, which would smooth peaks and dips, are left out.", "A reflectance is a flat surface's at normal incidence, and the colour is that of its mirror reflection in daylight. They and ε are means over polarisations. The film is free-standing and has that mean ε, and the sunlight is AM1.5G. The sphere is far smaller than the wavelength, and a value for a range is a mean over photon energy.", "Local fields would change ε most for light polarised perpendicular to its layers.", "The lowest plasmon is taken as the first energy at which ε₁ rises through zero with an ε₂ under 2, or under 5 if that zero is sharp. The strongest peak of energy loss can lie far higher. Over 8 eV ε₁ often grazes zero, so the plasmon can be many eV wide, and another zero could have counted. Its energy hasn't been tested against measurement."], "structure": {"cell": {"a": 4.204, "c": 17.484}, "sites": [["In", "1a", 0, 0, 0], ["Ge", "1b", "1/3", "2/3", 0.217], ["Ge", "1b", "1/3", "2/3", 0.5499], ["Sb", "1c", "2/3", "1/3", 0.774], ["Te", "1a", 0, 0, 0.2978], ["Te", "1a", 0, 0, 0.6736], ["Te", "1b", "1/3", "2/3", 0.8893], ["Te", "1c", "2/3", "1/3", 0.09], ["Te", "1c", "2/3", "1/3", 0.4694]], "relaxed_in": "r²SCAN+rVV10", "starting_structure": "a calculated one from the Materials Project"}, "values": {"unscreened_plasma_energy_of_free_electrons_eV": 1.62, "least_unscreened_plasma_energy_over_polarisations_eV": 1.52, "polarisation_of_plasmon_and_onset": "none, as they are those of the mean ε", "lowest_plasmon_eV": 15.94, "interband_onset_eV": null, "reflectance_percent": {"450 nm": 64, "550 nm": 58, "633 nm": 57, "650 nm": 57}, "permittivity_at_633_nm": {"ε1": 15, "ε2": 32}, "interband_ε2": {"0.5 eV": 17, "0.75 eV": 35, "1 eV": 28, "1.25 eV": 28, "1.5 eV": 23, "2 eV": 33, "3 eV": 23, "5 eV": 4.7}, "colour_CIELAB": {"L*": 81, "a*": 1, "b*": -4, "C*": 4}, "sunlight_absorbed_by_an_opaque_piece_percent": 43, "daylight_through_a_10_nm_film_percent": 12, "width_of_hyperbolic_range_eV": 0.0, "absorption_of_a_small_sphere_in_water_um2_per_um3": {"400 to 700 nm": 8.2, "700 to 1350 nm": 3.1}, "mean_interband_ε2_from_800_to_2500_nm": 28}, "ground_state": {"method": "r²SCAN+rVV10", "program": "dft", "energy_above_hull_meV_per_atom": 48, "magnetic_order": "none"}, "notes_on_the_results": {"notes": ["The free electrons' plasma energy is 1.62 eV (1.7 across c and 1.5 along c). The mean ε₁ first rises through zero at 0.22 eV, but with an ε₂ of 22 that is too damped to count as a plasmon. The lowest zero that is sharp, or has little loss, is the plasmon at 15.94 eV.", "Up to 8 eV, the mean ε₂ of the transitions between bands has local peaks of 45 at 0.8 eV and 33 at 2.1 eV. It is already over 1 at 0.3 eV, the lowest energy that is looked at, so no onset is given. A clear window, in which it stays under 1 just above the plasmon, is looked for only where the plasmon lies under 5 eV.", "The absorption of a small sphere of it in water has no strong, clear peak between 0.5 and 5 eV, but rises to 111 μm² per μm³ by 5 eV. The sphere's plasmon needs ε₁ near −3.5 and a small ε₂."]}, "run_times": {"this_property": ["r²SCAN+rVV10 single point with independent-particle optics (9 atoms, 300 k-points, 142 bands, k·p interpolation between the k-points): 1.9 min on 4 vCPUs (AMD EPYC)."]}}